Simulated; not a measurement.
{"formula": "Y2Fe3Ru", "space_group": "P6_3/mmc", "property": "orbital make-up of the electronic states", "method": {"name": "r²SCAN, with Löwdin's projections of the states", "program": "our DFT code", "known_error": "In our tests on 61 crystals, our DFT code and VASP agreed within 0.05 eV on a centre and 1 point on a share nine times in ten, but another choice of orbitals often changes a share by 10 to 60% of itself, and typically moves a centre by 0.1 eV, or by 0.3 for an early metal's d and 0.7 for a metal's p."}, "notes": ["Our DFT code projects the states on free atoms' orbitals, made orthogonal by Löwdin's method, and our own script averages over energy, so counts and shares are approximate.", "A shell's centre is the mean energy of the middle 80% of its filled states, over all its element's atoms, and its marks are the means around their 10% and 90% points. Its count includes its share of the bonds, so a formally empty shell has one too.", "Energies are from the Fermi level, and states are counted down to −12 eV, or −17 for Y 4d. A shell may have gaps between its marks, so its centre is a mean and needn't be a level. Weight in a distant band can pull a mark far out, and the centre too.", "Densities of states are of both spins, and are converged to about 5%, except beside narrow peaks and in dips. Those at the Fermi level are averaged over about 0.1 eV, so beside a steep edge they take in its tail.", "The rest of the states lies in shells that aren't named, such as most elements' outer s, or in no orbital, as between the atoms. Most metals' empty p shells aren't projected on, so their neighbours' counts and shares take in part of that weight.", "The d shell of Y is wide enough to take in part of the neighbours' states, so its weight in the filled states and at the Fermi level can be too high.", "The remaining notes are on the crystal's structure and ground state.", "r²SCAN puts the magnetic metals Cr, Fe and Co too low in energy beside many of their compounds, so one that has been made can seem unstable, most of all where that element is among its competing phases.", "r²SCAN can give a metal moments that are too large, or that the real one lacks, and can choose the wrong order."], "structure": {"cell": {"a": 5.205, "c": 8.761}, "sites": [["Y", "4f", "1/3", "2/3", 0.0635], ["Fe", "6h", 0.8347, 0.6694, 0.25], ["Ru", "2a", 0, 0, 0]], "relaxed_in": "r²SCAN", "starting_structure": "a calculated one from the Alexandria database"}, "values": {"filled_shells": {"Y 4d": {"electrons_per_atom": 2.3, "centre_eV": -1.94, "lower_mark_eV": -4.1, "upper_mark_eV": -0.4}, "Fe 3d": {"electrons_per_atom": 6.7, "centre_eV": -2.49, "lower_mark_eV": -3.9, "upper_mark_eV": -0.6}, "Ru 4d": {"electrons_per_atom": 7.5, "centre_eV": -2.11, "lower_mark_eV": -3.8, "upper_mark_eV": -0.9}}, "states_at_the_fermi_level_per_eV_per_atom": 0.72, "mean_states_per_eV_per_atom_in_ranges_from_the_fermi_level": {"−1.5 to 0 eV": 1.24, "−0.3 to 0 eV": 0.85, "0 to 0.3 eV": 0.67, "0 to 1.5 eV": 0.78}, "shares_at_the_fermi_level_percent": {"Fe 3d": 44, "Y 4d": 22, "Ru 4d": 11, "the rest": 23}, "states_at_the_fermi_level_per_eV_per_atom_of_its_element": {"Y 4d": 0.47, "Fe 3d": 0.64, "Ru 4d": 0.47}}, "ground_state": {"method": "r²SCAN", "program": "our DFT code", "energy_above_hull_meV_per_atom": 77, "magnetic_order": "ferromagnetic"}, "notes_on_the_results": {"notes": ["Within 1.5 eV of the Fermi level the density of states, per eV and atom and averaged over about 0.1 eV, is highest (1.82) at −0.70 eV. Within 1.5 eV of the Fermi level it is lowest (0.56) at +0.40 eV."]}, "run_times": {"this_property": ["Our DFT code, r²SCAN single point with density of states (12 atoms, 256 k-points, 1,800-point k-mesh for the density of states, spin-polarised): 39 s on 16 vCPUs (AMD EPYC)."]}}